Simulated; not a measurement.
{"material": "bilayer ThTe₃", "family": "van der Waals bilayers", "design": {"layer": "ThTe3"}, "joint": "bilayer ThTe₃", "method": "Two layers in vacuum, at 0 K, with their atoms and lattice relaxed in r²SCAN+rVV10 (PAW, 500 eV, and 700 eV for the lattice). They are also pressed up to 1.2 Å closer and relaxed again, and the lower minimum is kept. Stiffnesses are those between the layers' centres of mass, with each plane of atoms free to move as a whole, and that for shear is the mean of two directions. The parted layers keep the joint's lattice. Where a crystal has two unlike gaps that alternate, only one is calculated. Band gaps are found on a k-mesh, where any spin–orbit shift is r²SCAN's, and any shift to HSE06 is interpolated from a mesh that may be coarser. Energies and forces have no spin–orbit coupling or dipole correction. No other stacking, magnetic order or charge-density wave is sought.", "check_against_measurements": {"summary": "Against the shear modes of few-layer graphene, hBN and 18 stacks of chalcogenides, measured by Raman scattering or pump and probe, the mean shear stiffness was 38% off in a change between two of them, and it met the check's bar only without Bi₂Te₃ (Zhao et al., 2014), which had been set aside beforehand. It was too low in every case, and by 26 to 62% in the tellurides, among them MnBi₂Te₄ (Bartram et al., 2022), the only magnet or ternary, and one crystal's softer direction was threefold off (Froehlicher et al., 2017). Against breathing modes the normal stiffness was too low in 17 of 20 crystals, and most of its error is from Bi₂Te₃ and MnBi₂Te₄, whose measurements others contradict. The gap was 0.15 Å wider on average than 26 bulk crystals' (Crystallography Open Database), or 0.08 Å without the four whose outermost atoms are pnictogens. The work of separation missed its bar, and at 0.19 J/m² off in a change did no better than predicting none.", "properties": {"shear stiffness": {"bar": "met", "least_change_taken_as_resolved": "40%"}, "normal stiffness": {"bar": "missed, with an error in a change of 76% on all 20 crystals, against a bar of 28%, and 104% for predicting no change", "least_change_taken_as_resolved": "80%"}, "gap between the layers": {"bar": "missed, with an error in a change of 0.33 Å, against a bar of 0.15, and 0.64 for predicting no change", "least_change_taken_as_resolved": "0.35 Å"}}, "failed": {"work of separation": "an error in a change of 0.19 J/m², against a bar of 0.10 and 0.19 for predicting no change"}}, "start": "The layers began as they lie in a library's structure of the crystal, which a learned potential had relaxed. Their gap began at 3.52 Å. Once relaxed, they were pressed 1.2 Å closer and relaxed again, which led to the same energy, within 0.002 J/m².", "spins": "The calculation has no spin polarisation.", "k_mesh": [12, 9], "values": {"normal_stiffness_GPa_per_nm": 38.6, "breathing_mode_per_cm": 17.0, "breathing_mode_share_of_rigid_motion": 0.98, "shear_stiffness_GPa_per_nm": 11.9, "shear_modes_per_cm": [8.2, 10.5], "gap_between_outermost_nuclei_angstrom": 3.286, "nearest_atoms": "Te–Te", "nearest_distance_angstrom": 4.3, "work_of_separation_J_per_m2": 0.29, "rigid_pull_angstrom_and_J_per_m2": [[-0.363, 0.0427], [-0.183, 0.0093], [-0.003, 0.0], [0.177, 0.0063], [0.357, 0.0221], [0.537, 0.0428], [0.717, 0.0655], [0.897, 0.0883], [1.077, 0.11]], "one_layer_as_it_lies_in_the_joint": {"method": "HSE06 plus r²SCAN's spin–orbit shift", "band_gap_eV": 1.19}, "bilayer": {"method": "HSE06 plus r²SCAN's spin–orbit shift", "band_gap_eV": 0.98}}, "structure_before_relaxing": {"lattice_angstrom": [[4.4429, 0.0, 0.0], [0.0, 6.2991, 0.0], [0.0, 0.0, 32.4]], "symbols": ["Th", "Th", "Te", "Te", "Te", "Te", "Te", "Te", "Th", "Th", "Te", "Te", "Te", "Te", "Te", "Te"], "positions_angstrom": [[3.332, 1.573, 12.538], [1.111, 4.726, 9.23], [1.111, 2.983, 14.364], [1.111, 0.229, 14.44], [3.332, 4.732, 11.543], [1.111, 1.567, 10.225], [3.332, 6.071, 7.328], [3.332, 3.316, 7.404], [3.332, 0.131, 23.17], [1.111, 3.284, 19.862], [1.111, 1.541, 24.996], [1.111, 5.086, 25.072], [3.332, 3.29, 22.175], [1.111, 0.125, 20.857], [3.332, 4.629, 17.96], [3.332, 1.874, 18.036]], "layer": [0, 0, 0, 0, 0, 0, 0, 0, 1, 1, 1, 1, 1, 1, 1, 1]}, "structure": {"lattice_angstrom": [[4.4113, 0.0, 0.0], [0.0, 6.2269, 0.0], [0.0, 0.0, 32.4]], "symbols": ["Th", "Th", "Te", "Te", "Te", "Te", "Te", "Te", "Th", "Th", "Te", "Te", "Te", "Te", "Te", "Te"], "positions_angstrom": [[3.308, 1.555, 12.642], [1.103, 4.675, 9.333], [1.103, 2.979, 14.45], [1.103, 0.22, 14.559], [3.308, 4.675, 11.648], [1.103, 1.557, 10.328], [3.308, 6.035, 7.449], [3.308, 3.276, 7.493], [3.308, 0.127, 23.07], [1.103, 3.246, 19.761], [1.103, 1.525, 24.91], [1.103, 4.993, 24.954], [3.308, 3.244, 22.075], [1.103, 0.127, 20.755], [3.308, 4.581, 17.844], [3.308, 1.822, 17.953]], "layer": [0, 0, 0, 0, 0, 0, 0, 0, 1, 1, 1, 1, 1, 1, 1, 1]}, "run_times": ["r²SCAN+rVV10 relaxation of the lattice in the DFT code, 2 runs (16 atoms): 181 to 335 s each on 16 vCPUs (AMD EPYC).", "r²SCAN+rVV10 relaxation, 3 runs (8 to 16 atoms): 39 to 111 s each on 16 vCPUs (AMD EPYC).", "r²SCAN+rVV10 single points, 9 runs (16 atoms): 156 to 820 s each on 16 vCPUs (AMD EPYC).", "r²SCAN+rVV10 band edges, 4 runs (8 to 16 atoms): 13 to 40 s each on 16 vCPUs (AMD EPYC).", "r²SCAN spin–orbit band edges (8 atoms): 280 s on 16 vCPUs (Intel Xeon).", "HSE06 band edges, 2 runs (8 to 16 atoms): 364 to 4,249 s each on 16 vCPUs (AMD EPYC).", "r²SCAN spin–orbit band edges (16 atoms): 167 s on 60 vCPUs (AMD EPYC)."]}